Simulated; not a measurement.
{"formula": "MoSTe", "space_group": "P6_3/mmc", "property": "random alloy", "of": {"alloy": "Mo(S1-xTex)2", "x": 0.5}, "method": {"name": "r²SCAN+rVV10 on a special quasirandom cell of 90 atoms, at 0 K and without the entropy of mixing; the gap is HSE06's without spin–orbit coupling, self-consistent on one k-point, plus what a dense mesh adds in the end members, and with degenerate band edges averaged", "program": "The DFT code, and icet 4.0 for the arrangement", "known_error": "In our tests on 150 semiconductors to which it gave 1 to 4 eV, HSE06 missed the measured gap by 0.3 eV on average, and was up to about 1 eV too narrow in ionic ones; in 15 alloys, mostly of tetrahedral semiconductors, its bowing was 0.2 eV off on average."}, "notes": ["The distances are means over each shared site's 3 nearest atoms.", "The formation energy is relative to bcc Mo, orthorhombic S₈ and trigonal Te.", "Coordinates of k are in the reciprocal axes of the conventional cell."], "structure": {"cell": {"a": 3.341, "c": 13.847}, "sites": [["Mo", "2c", "1/3", "2/3", 0.25], [{"S": 0.5, "Te": 0.5}, "4f", "1/3", "2/3", 0.6285]], "relaxed_in": "r²SCAN+rVV10", "starting_structure": "one between the relaxed MoS2 and MoTe2, both begun in the structure of MoS2, which is a measured one from the Crystallography Open Database"}, "values": {"band_gap_eV": 1.33, "band_gap_with_spin_orbit_eV": 1.32, "gap_type": "indirect", "valence_top_at": "Γ", "conduction_bottom_at": "near k = (0.18, 0.18, 0)", "least_direct_gap_eV": 1.75, "gaps_to_the_conduction_edge_at_other_points_eV": {"K": 1.46}, "bowing_at_this_x_eV": 0.14, "end_members_gaps_in_this_structure_eV": {"MoS2": 1.47, "MoTe2": 1.24}, "mixing_energy_meV_per_atom": 26.3, "interaction_parameter_eV_per_shared_site": 0.158, "formation_energy_eV_per_atom": -0.623, "density_g_per_cm3": 6.34, "volume_Å3_per_atom": 22.3, "volume_above_vegards_law_percent": 3.0, "mean_nearest_neighbour_distances_Å": {"Mo–S": 2.41, "Mo–Te": 2.71}}, "ground_state": {"method": "r²SCAN+rVV10", "program": "dft", "energy_above_hull_meV_per_atom": 26}, "notes_on_the_results": {"notes": ["The structure is the supercell's average, in MoS2's symmetry, and the atoms lie up to 0.45 Å from its sites. A learned potential took the relaxation's first steps, and DFT finished it.", "Another structure of this formula, one from the Materials Project in space group P3m1, lies 77 meV per atom above the crystal."]}, "run_times": {"this_property": ["r²SCAN+rVV10 single point, 5 runs (6 atoms): from 6 s (432 k-points) to 21 s (120 k-points) on 4 vCPUs, summing to 68 s.", "r²SCAN+rVV10 relaxation, 5 runs (6 atoms): from 13 s (432 k-points, 4 steps) to 36 s (98 k-points, 10 steps) on 4 vCPUs, summing to 2.0 min.", "r²SCAN+rVV10 relaxation (90 atoms, 2×2×2 k-mesh, 7 steps): 17 min on 16 vCPUs (AMD EPYC).", "r²SCAN+rVV10 single point with band energies, 7 runs (6 atoms): from 4 s (98 k-points, bands at 21 k-points) to 14 s (15 k-points, bands at 4 k-points) on 4 vCPUs, summing to 54 s.", "r²SCAN+rVV10 single point with band energies (90 atoms, 1 k-point, bands at 5 k-points): 4.2 min on 16 vCPUs (AMD EPYC).", "The learned potential PET-MAD, first guess at the structure, which DFT may not use (6 atoms): 13 s on 4 vCPUs (AMD EPYC).", "The learned potential PET-MAD, relaxations of the shaken end members, with the choice of their supercell (90 atoms): 44 s on 4 vCPUs (AMD EPYC).", "HSE06 single point with band energies, 4 runs (6 atoms, bands at 4 k-points): from 20 s (15 k-points) to 60 s (128 k-points) on 16 vCPUs, summing to 3.0 min.", "icet and the learned potential PET-MAD, search for a special quasirandom structure, and its relaxation to start DFT from (90 atoms): 2.0 min on 4 vCPUs (AMD EPYC).", "r²SCAN+rVV10+SOC single point with band energies, 2 runs (6 atoms, 15 k-points, bands at 4 k-points): 30 to 56 s each on 4 vCPUs (Intel Xeon).", "HSE06 single point with unfolded bands (90 atoms, 1 k-point, bands at 3 k-points): 21 min on 32 vCPUs (AMD EPYC).", "Together these used 18 vCPU-hours.", "Its runs, timed or not, include those on its pure end members."]}}